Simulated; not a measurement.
{"formula": "ZnSb2O4", "space_group": "P4_2/mbc", "property": "point defect", "of": {"defect": "Zn on Sb's site"}, "method": {"name": "HSE06 supercell at one k-point, with the atoms held where r²SCAN left them after a search in PBEsol, and corrected for its size", "program": "VASP 6.6.1, with our DFT code for the band gap and the permittivities, and pydefect 0.10.1 for the correction", "known_error": "This sort of defect wasn't checked systematically, but donors' levels deeper than 0.1 eV were 0.3 eV from measured ones on average, and anion vacancies' 0.5 eV; it binds localised holes less deeply than our study in r²SCAN, by up to 2 eV in the widest gaps."}, "notes": ["Charges from +1 to −1 were calculated, in a supercell of 56 atoms whose images lie 10.4 Å apart. There, at one mean-value k-point, away from Γ, VASP relaxed nine defect structures with PBEsol, and then, with r²SCAN, the best at each charge that the defect held. A relaxation stops, often at its first step in the second functional, once it is predicted to gain under 4 meV more in the first or 8 meV in the second, and that gain is counted. One that runs out of steps may have up to 50 meV left. The size correction (after Kumagai and Oba) uses a static permittivity of 10.3 to 11.8 by axis.", "VASP then ran HSE06 on four of the defect's structures and on the perfect cell, with the atoms held. Those are the states that were stable in r²SCAN or might become so, and the hybrid hasn't tested any other charge. The valence-band top is the perfect cell's highest level, moved by r²SCAN's step from its k-point to the true top, and the gap of 3.6 eV is HSE06's by our DFT code. These values leave out spin–orbit coupling, which hardly changes the ground state's gap.", "This Zn has no valence electron left to give once the defect's charge is −1, so at +1 the further holes are on the host's atoms. Only the nearest neighbours are listed, so longer bonds may be left out.", "The remaining notes are on the crystal's structure and ground state.", "The gap in r²SCAN is typically 20 to 30% too narrow, by our tests."], "caution": "Some of these results are doubtful; see the notes after them.", "values": {"host_band_gap_eV": 3.63, "stable_charges": [1, -1], "further_charges_may_be_stable": true, "transition_levels": [{"charges": "+1/-1", "above_valence_band_eV": 0.84, "below_conduction_band_eV": 2.79}]}, "structure": {"cell": {"a": 8.559, "c": 5.949}, "sites": [["Zn", "4d", 0, 0.5, 0.25], ["Sb", "8h", 0.1633, 0.1782, 0], ["O", "8g", 0.1806, 0.6806, 0.25], ["O", "8h", 0.138, 0.4043, 0]], "relaxed_in": "r²SCAN", "starting_structure": "a measured one from the Crystallography Open Database"}, "ground_state": {"method": "r²SCAN", "program": "our DFT code", "energy_above_hull_meV_per_atom": 0, "magnetic_order": "none"}, "notes_on_the_results": {"notes": ["As the Fermi level rises through the gap, the defect's charge goes from +1 to −1. (+1/−1) lies 0.84 eV above the valence-band top and 2.79 eV below the conduction-band bottom. It takes more than one electron at once, but there the charge 0 lies 0.08 eV higher, so near that a negative U isn't shown.", "Counting from the valence-band top, the study from r²SCAN's energies, in the same gap, has (+1/0) unsettled at 0.42 eV; (0/−1) at 1.05 eV. That study's energy at a charge of 0 isn't plain r²SCAN's, whose self-interaction tends to spread a carrier. The trapped hole's energy is taken from its orbital, as calculated in the same structure without that carrier.", "At a charge of −1, it has 3 O at 1.88 Å, where Sb had 3 O at 1.95 to 2.00 Å, and lies 0.8 Å off the site. At a charge of +1, it has 4 O at 1.86 to 2.16 Å, where Sb had 3 O at 1.95 to 2.00 Å, and lies 1.3 Å off the site, and one O atom has moved 1.8 Å off its site.", "With self-interaction taken out, the study in r²SCAN traps a hole 1.05 eV from the valence-band top, at a charge of 0. Methods can differ by half an eV or more on such a carrier, even on one structure.", "HSE06 often makes so wide a gap too narrow, by a few tenths of an eV or, in the widest, by over 2 eV, so levels may lie further from one edge or both than is given, and one just inside the true gap may be missed.", "The remaining notes are on the crystal's structure and ground state.", "Learned potentials relaxed some other structures of this formula and put them higher, and DFT didn't calculate them, so one may still be lower."]}, "run_times": {"this_property": ["Our DFT code, r²SCAN single point (28 atoms, 24 k-points): 15 s on 4 vCPUs (AMD EPYC).", "Our DFT code, HSE06 single point with band energies (28 atoms, 16 k-points, bands at 2 k-points): 1.8 min on 16 vCPUs (AMD EPYC).", "Our DFT code, r²SCAN single point with band energies (28 atoms, 54 k-points, bands at 4 k-points): 21 s on 4 vCPUs (AMD EPYC).", "Our DFT code, r²SCAN DFPT Γ-point phonons, permittivity and Born charges with their ground state (28 atoms, 24 k-points, further k-points of its own for the field's response): 74 s on 16 vCPUs (AMD EPYC).", "pydefect, finite-size charge corrections, 16 runs: 2 to 3 s each on 4 vCPUs (AMD EPYC), summing to 35 s.", "Its runs, timed or not, include those on the perfect crystal, and the semilocal search for the defect's structures."]}}